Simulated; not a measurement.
{"material": "amorphous Si₈₀Al₂₀ oxynitride with 80% N", "nominal_atomic_percent": {"Al": 8.48, "N": 46.06, "O": 11.52, "Si": 33.94}, "how_its_cells_were_made": "The learned potential PET-MAD-S 1.6 cooled 6 melts of about 99 atoms (starting temperature 3900 to 4200 K) at 87 to 92 K/ps, with its pressure corrected to DFT's, to 45% of their starting temperature, and then to 300 K in a few ps. VASP, in r²SCAN+rVV10 without spin, then relaxed each glass's atoms and volume at 0 K. Springs kept the hot anions from pairing. So fast a quench leaves more disorder than a real glass has, and the composition may really crystallise or unmix.", "cell": "Number 5 of 6. One cell's values scatter about the glass's.", "atoms_in_the_cell": {"Al": 8, "N": 46, "O": 11, "Si": 34}, "structure": {"method": "A learned potential's quench, last relaxed in r²SCAN+rVV10 by our DFT code.", "cubic_cell_side_angstrom": 10.506, "positions_angstrom": {"Al": [[1.55, 3.54, 3.59], [8.58, 6.68, 10.06], [5.77, 4.03, 5.84], [0.19, 0.08, 2.27], [0.28, 4.48, 6.35], [10.01, 1.15, 10.05], [8.5, 7.31, 6.59], [2.79, 10.18, 0.51]], "N": [[10.44, 0.0, 8.69], [10.02, 7.75, 9.77], [1.4, 2.79, 6.55], [5.89, 2.61, 4.57], [0.16, 3.01, 9.81], [4.48, 7.85, 8.74], [10.35, 8.8, 1.8], [0.23, 6.37, 3.13], [3.7, 0.08, 9.51], [8.4, 5.06, 9.06], [3.76, 1.26, 5.8], [9.46, 3.06, 6.17], [1.65, 4.99, 4.92], [4.28, 9.61, 4.1], [3.52, 0.64, 1.97], [6.86, 7.23, 0.16], [5.83, 5.12, 4.35], [6.24, 9.88, 8.41], [8.17, 1.2, 7.81], [8.13, 3.55, 3.19], [0.91, 1.01, 0.84], [6.64, 7.6, 6.61], [3.18, 2.64, 0.35], [6.38, 9.94, 1.95], [5.65, 7.49, 3.01], [10.46, 0.23, 5.92], [1.64, 6.63, 0.92], [3.51, 8.71, 1.72], [4.19, 6.52, 5.86], [1.41, 7.83, 5.27], [8.61, 9.08, 7.04], [6.82, 3.65, 7.27], [6.79, 5.2, 1.84], [5.67, 5.83, 8.4], [8.93, 0.78, 2.6], [3.2, 6.44, 3.28], [9.53, 5.38, 0.87], [0.19, 2.33, 4.0], [4.44, 6.03, 0.63], [3.89, 3.78, 6.1], [5.28, 3.26, 1.97], [1.4, 10.13, 3.65], [9.97, 6.2, 6.63], [1.14, 3.9, 1.82], [8.18, 0.56, 10.44], [3.18, 2.82, 3.47]], "O": [[9.64, 8.66, 4.36], [4.06, 9.46, 6.92], [1.16, 8.33, 7.7], [6.01, 4.06, 10.02], [1.57, 9.02, 10.23], [1.97, 5.77, 7.25], [8.36, 3.23, 0.56], [3.54, 2.5, 8.34], [8.26, 7.26, 2.58], [6.26, 10.24, 5.78], [5.78, 1.67, 9.59]], "Si": [[4.54, 9.53, 8.51], [0.55, 9.37, 4.91], [5.16, 9.09, 2.66], [0.23, 1.93, 5.69], [2.97, 10.01, 3.09], [6.29, 3.79, 3.34], [0.95, 7.05, 6.76], [9.72, 7.78, 2.98], [8.12, 2.66, 7.02], [5.43, 4.58, 0.91], [0.61, 7.95, 0.57], [3.82, 2.3, 1.97], [4.79, 6.45, 4.14], [6.92, 9.27, 6.94], [3.01, 5.25, 6.04], [3.02, 2.43, 6.84], [1.39, 2.69, 0.55], [3.25, 6.94, 1.6], [9.17, 2.24, 3.34], [8.27, 4.38, 1.71], [6.83, 6.94, 1.89], [9.4, 4.08, 10.07], [5.17, 7.0, 7.26], [0.43, 8.96, 8.98], [4.22, 2.51, 4.72], [4.61, 10.29, 5.63], [1.64, 6.54, 4.1], [9.45, 10.5, 7.33], [7.02, 0.69, 9.16], [7.7, 0.22, 1.51], [5.35, 6.82, 9.82], [0.58, 5.48, 1.67], [6.77, 4.61, 8.68], [4.11, 1.73, 9.62]]}}, "density": {"method": "The volume that VASP's r²SCAN+rVV10 gave after the learned potential's quench.", "known_error": "It was 4% from the measured density (root mean square) in 45 oxide glasses and dense films.", "g_per_cm3": 2.85}, "thermal_conductivity": {"method": "Calculated by the harmonic theory of Allen and Feldman, in r²SCAN+rVV10 without spin, by our plane-wave PAW DFT code. That relaxed the cell's atoms again at its volume, to 0.003 eV/Å, and found its force constants by perturbation theory, at 500 eV and Γ. They were interpolated to 4×4×4 wavevectors, with the long-ranged forces of the Born charges. A mode's diffusivity sums its couplings to the others by the heat flux, and we gave that sum's delta function a Gaussian's standard deviation of 1.8 meV, which is four spacings of the lower half of the modes. The modes have Bose–Einstein statistics, and the structure is frozen at every temperature. Anharmonicity, the long free paths of sound waves, any electrons' heat and a film's interfaces are left out.", "known_error": "It usually reads low, and it failed its check on films. For about 55 bulk oxide glasses at room temperature, it gave a median 0.8 of the measured value, and 0.65 to 1.1 for eight in ten. About a quarter of those were measured as diffusivities, which we multiplied by our own heat capacities. For 19 oxide and nitride films the median was 0.8 too, but that range was 0.5 to 1.6, and it predicted the changes between one laboratory's films no better than assuming none. In–Zn and In–Ga–Zn oxides read 0.45 to 0.75, and no oxide of Hf or Zr could be checked. Other temperatures are nearly unchecked, and the cold values can be much lower still, as Si₃N₄'s was at 100 K.", "cautions": ["Some of these results are doubtful; see the notes after them."], "at_300_k_w_per_m_k": 1.23, "along_x_y_and_z_at_300_k_w_per_m_k": [1.24, 1.22, 1.22], "by_temperature_w_per_m_k": {"100 K": 0.466, "150 K": 0.741, "200 K": 0.951, "250 K": 1.11, "300 K": 1.23, "400 K": 1.39, "500 K": 1.48, "600 K": 1.55}, "notes_on_the_results": {"cautions": ["In this cell, halving or doubling the Gaussian changes the value at 100 K by 12%."]}}, "dielectric_response": {"method": "Perturbation theory in r²SCAN+rVV10 by our DFT code, on a shifted 2×2×2 mesh, with the ions' part from the harmonic modes at Γ. One soft mode can dominate that part in a cell.", "known_error": "These weren't themselves checked against measurements. In 356 oxide cells both constants were a median 2% above those of a method in VASP, whose static constant erred by about 25% against measured oxides. That one was 1.6 to 1.8 times too high for five of nine films with much La or Zr, and only 0.4 to 0.6 of the four highest measured constants, those of Nb₂O₅, SrTa₂O₆, LaLuO₃ and a bismuth borate.", "electronic_dielectric_constant": 3.73, "static_dielectric_constant": 7.98, "mean_born_charges_e": {"Al": 2.74, "N": -2.35, "O": -1.96, "Si": 3.17}}, "run_times": ["r²SCAN+rVV10 relaxation, perturbation theory with a field and Allen–Feldman sums in our DFT code (99 atoms): 338 s on 16 vCPUs (AMD EPYC)."]}